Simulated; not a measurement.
{"formula": "Ni3Cu2Ga8", "space_group": "Cmmm", "property": "optical response and colour of a metal", "method": {"name": "r²SCAN", "program": "dft", "known_error": "In our tests on 21 metals, its reflectance near 633 nm missed the measured one by 4 percentage points in the median, but by 19 to 28 in copper, TiN and AuAl₂, and in an earlier test by 38 in VN."}, "notes": ["The spectrum is that of independent particles, without local fields or spin–orbit coupling. The free electrons' damping isn't calculated, but taken as 0.1 eV. The transitions between bands are smeared by 0.1 eV, and their lifetimes, which would smooth peaks and dips, are left out.", "A reflectance is a flat surface's at normal incidence, and the colour is that of its mirror reflection in daylight. They and ε are means over polarisations. The film is free-standing and has that mean ε, and the sunlight is AM1.5G. The sphere is far smaller than the wavelength, and a value for a range is a mean over photon energy. The dip is the lowest clear local minimum from 390 to 750 nm, and its place is only rough.", "The lowest plasmon is taken as the first energy at which ε₁ rises through zero with an ε₂ under 2, or under 5 if that zero is sharp. The strongest peak of energy loss can lie far higher. Over 8 eV ε₁ often grazes zero, so the plasmon can be many eV wide, and another zero could have counted. Its energy hasn't been tested against measurement."], "structure": {"cell": {"a": 8.033, "b": 11.477, "c": 4.039}, "sites": [["Ni", "2a", 0, 0, 0], ["Ni", "4h", 0.2453, 0, 0.5], ["Cu", "4i", 0, 0.248, 0], ["Ga", "4j", 0, 0.1287, 0.5], ["Ga", "4j", 0, 0.3795, 0.5], ["Ga", "8p", 0.2404, 0.3765, 0]], "relaxed_in": "r²SCAN", "starting_structure": "a calculated one from the Alexandria database"}, "values": {"unscreened_plasma_energy_of_free_electrons_eV": 6.3, "least_unscreened_plasma_energy_over_polarisations_eV": 5.73, "polarisation_of_plasmon_and_onset": "along c", "lowest_plasmon_eV": 14.96, "interband_onset_eV": null, "reflectance_percent": {"450 nm": 55, "550 nm": 54, "633 nm": 58, "650 nm": 59}, "permittivity_at_633_nm": {"ε1": -5.5, "ε2": 16}, "dip_in_reflectance": {"wavelength_nm": 540, "reflectance_percent": 54}, "interband_ε2": {"0.5 eV": 99, "0.75 eV": 61, "1 eV": 36, "1.25 eV": 22, "1.5 eV": 17, "2 eV": 15, "3 eV": 16, "5 eV": 8.1}, "plasmonic_quality_−ε1/ε2_at_633_nm": 0.35, "colour_CIELAB": {"L*": 79, "a*": 2, "b*": 0, "C*": 2}, "sunlight_absorbed_by_an_opaque_piece_percent": 31, "daylight_through_a_10_nm_film_percent": 26, "width_of_hyperbolic_range_eV": 0.0, "absorption_of_a_small_sphere_in_water_um2_per_um3": {"400 to 700 nm": 15, "700 to 1350 nm": 4.2}, "mean_interband_ε2_from_800_to_2500_nm": 42}, "ground_state": {"method": "r²SCAN", "program": "dft", "energy_above_hull_meV_per_atom": 47, "magnetic_order": "none"}, "notes_on_the_results": {"notes": ["The free electrons' plasma energy is 6.30 eV (5.7 along a, 6.5 along b and 6.6 along c). The plasmon is given for light polarised along c, where the crystal conducts best. With the transitions between bands, the lowest plasmon lies at 14.96 eV, where that polarisation's ε₁ rises through zero and ε₂, with the free electrons' part, is 0.56.", "For light polarised along c, the ε₂ of the transitions between bands is already over 1 at 0.3 eV, the lowest energy that is looked at, so no onset is given. A clear window, in which it stays under 1 just above the plasmon, is looked for only where the plasmon lies under 5 eV.", "At 633 nm, depending on the polarisation, it reflects 54% along a, 58% along b and 60% along c, a contrast of 6 points.", "The absorption of a small sphere of it in water has no strong, clear peak between 0.5 and 5 eV, but rises to 66 μm² per μm³ by 5 eV. The sphere's plasmon needs ε₁ near −3.5 and a small ε₂."]}, "run_times": {"this_property": ["r²SCAN single point with independent-particle optics (13 atoms, 324 k-points, 174 bands, k·p interpolation between the k-points): 7.9 min on 4 vCPUs (Intel Xeon)."]}}